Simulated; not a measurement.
{"formula": "RbTlS2", "space_group": "I4/mcm", "property": "effective masses", "method": {"name": "r²SCAN+rVV10 without spin–orbit coupling or phonons, as the bare bands' conductivity masses, averaged over each edge's carriers at 300 K", "program": "The DFT code and BoltzTraP2 26.3.1", "known_error": "In our tests against HSE06 with spin–orbit coupling, r²SCAN's mean masses were 8% off for the electrons of 12 semiconductors and 13% off for the holes of nine, which were mostly too light."}, "notes": ["A carrier's mass is the harmonic mean over directions.", "The distance to the next band is the least at one k-point, among the states within 0.1 eV of the edge.", "Spin–orbit coupling on its heavy atoms can change the masses markedly.", "Spin–orbit coupling splits a degenerate valence top, and can make the holes' density-of-states mass lighter.", "The remaining notes are on the crystal's structure and ground state.", "The gap in r²SCAN+rVV10 is typically 20 to 30% too narrow, by our tests."], "values": {"electron_mass_mₑ": 0.4, "electron_masses_by_direction_mₑ": {"in the ab plane": 0.55, "along c": 0.26}, "electron_density_of_states_mass_mₑ": 0.49, "effective_density_of_conduction_states_at_300_K_per_cm3": 8.7e+18, "conduction_bottom_at": "Γ", "distance_to_the_next_conduction_band_eV": 0.89, "hole_mass_mₑ": 1.4, "hole_masses_by_direction_mₑ": {"in the ab plane": 1.5, "along c": 1.4}, "hole_density_of_states_mass_mₑ": 3.0, "effective_density_of_valence_states_at_300_K_per_cm3": 1.3e+20, "valence_top_at": "Γ", "distance_to_the_next_valence_band_eV": 0.0}, "structure": {"cell": {"a": 7.952, "c": 6.951}, "sites": [["Rb", "4a", 0, 0, 0.25], ["Tl", "4b", 0, 0.5, 0.25], ["S", "8h", 0.1685, 0.6685, 0]], "relaxed_in": "r²SCAN+rVV10", "starting_structure": "a calculated one from the Alexandria database"}, "ground_state": {"method": "r²SCAN+rVV10", "program": "dft", "energy_above_hull_meV_per_atom": 0, "magnetic_order": "none"}, "notes_on_the_results": {"notes": ["Two bands meet at the valence top, to within 5 meV."]}, "run_times": {"this_property": ["r²SCAN+rVV10 single point with band energies (8 atoms, 45 k-points, bands at 36 k-points): 10 s on 4 vCPUs (Intel Xeon).", "r²SCAN+rVV10 single point with band energies, 5 runs (8 atoms, 45 k-points): from 7 s (bands at 153 k-points) to 17 s (bands at 320 k-points) on 16 vCPUs, summing to 57 s.", "BoltzTraP2, band interpolation and Boltzmann transport (8 atoms, 4 bands, 583 irreducible k-points): 22 s on 4 vCPUs (AMD EPYC).", "Together these used 17 vCPU-minutes."]}}